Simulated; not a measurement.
{"formula": "K5Ti2F12", "space_group": "P1", "property": "magnetic ground state among collinear orders", "method": {"name": "r²SCAN+U (U = 1.4 eV on Ti)", "program": "dft", "known_error": "On oxides and halides with a U in our tests, it told rightly whether a magnet has a net moment or is an antiferromagnet in 158 of 184, missed measured ordered moments by 0.3 μB on average, and gave an order to 10 of 11 that really have none. Its competing phases and elements may have used any of our builds. Put on one zero, their energies agreed within 0.13 meV per atom in nine of ten, but about one magnetic run in fifty ended in another state."}, "notes": ["The moments are spins alone, and a site's is that within a sphere whose radius is about 0.4 of its atom's shortest bond.", "A label such as Ti2 counts that element's sites, in the structure's order.", "In our tests on five chlorides and bromides, the gap in r²SCAN with a U was up to 1.5 eV too narrow. We have tested no fluoride, whose gap may be several eV too narrow.", "A U can give moments to a compound with one d electron that really has none, as it does the metal SrVO₃, and VO₂, whose ions really pair."], "caution": "Some of these results are doubtful; see the notes after them.", "structure": {"cell": {"a": 5.948, "b": 6.892, "c": 8.619, "alpha": 93.61, "beta": 89.11, "gamma": 106.21}, "sites": [["K", "1a", 0, 0, 0], ["K", "1a", 0.0916, 0.2014, 0.4505], ["K", "1a", 0.2488, 0.5769, 0.1615], ["K", "1a", 0.5457, 0.1891, 0.7278], ["K", "1a", 0.7165, 0.7059, 0.439], ["Ti", "1a", 0.1819, 0.6513, 0.6935], ["Ti", "1a", 0.5529, 0.1123, 0.2286], ["F", "1a", 0.1078, 0.6732, 0.9032], ["F", "1a", 0.1088, 0.8989, 0.667], ["F", "1a", 0.2163, 0.9482, 0.2542], ["F", "1a", 0.237, 0.6184, 0.4797], ["F", "1a", 0.2425, 0.4014, 0.7234], ["F", "1a", 0.4662, 0.1543, 0.0191], ["F", "1a", 0.4765, 0.3648, 0.3032], ["F", "1a", 0.4956, 0.79, 0.7238], ["F", "1a", 0.6406, 0.8581, 0.1738], ["F", "1a", 0.6356, 0.0716, 0.4437], ["F", "1a", 0.8691, 0.5051, 0.6472], ["F", "1a", 0.8902, 0.267, 0.1975]], "relaxed_in": "r²SCAN+U (U = 1.4 eV on Ti)", "starting_structure": "a calculated one from the Alexandria database"}, "values": {"magnetic_order": "ferromagnetic", "kind_of_order_is_decided_in_this_method": false, "net_moment_μB_per_formula_unit": 1.0, "magnetisation_T": 0.034, "site_moments_μB": {"Ti2": 0.71}}, "ground_state": {"method": "r²SCAN+U", "program": "dft", "energy_above_hull_meV_per_atom": 38}, "notes_on_the_results": {"notes": ["The lowest orders that were compared lie within 1 meV per magnetic atom of each other, so in this method the crystal would order only below about 10 K, if at all, unless other pairs of spins couple more strongly.", "The magnetic order is undecided, since the lowest states are too close to rank with confidence. One of them has opposed spins and no net moment, and the values are for another.", "This is the lowest state found from nine collinear starts. With the full k-points, and relaxed only where that promised a gain, the best other state, in which the share of Ti2–Ti2 pairs that are opposed is none at 5.95 Å, all at 6.89 Å and all at 8.62 Å, lies within 0.1 meV per magnetic atom of it. The atoms that count as magnetic here are half of the Ti.", "The electrons with a U may settle in several states, and this is the lowest that a search found in this cell."]}}